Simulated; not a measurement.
{"formula": "K3FeV2O8", "space_group": "P-3m1", "property": "band gap", "method": {"name": "HSE06, without phonons or spin–orbit coupling", "program": "dft", "known_error": "In our tests on 44 magnetic insulators of 3d metals, HSE06 missed the measured gap, mostly an edge of absorption, by 0.7 eV on average, and was usually too wide."}, "notes": ["The least direct gap is taken within one spin.", "Excitations within a partly filled d shell can absorb light far below this gap.", "The remaining notes are on the crystal's structure and ground state.", "r²SCAN+U can choose the wrong magnetic order, or give one to a crystal that really has none."], "caution": "The crystal's structure or ground state is in some doubt; see the notes after the results.", "values": {"band_gap_eV": 3.32, "gap_type": "indirect", "valence_top_at": "M", "conduction_bottom_at": "Γ", "least_direct_gap_eV": 3.36, "least_direct_gap_at": "Γ", "sizes_of_the_largest_moments_within_atomic_spheres_μB": {"Fe": 4.09}}, "structure": {"cell": {"a": 5.654, "c": 7.372}, "sites": [["K", "1a", 0, 0, 0], ["K", "2d", "1/3", "2/3", 0.3154], ["Fe", "1b", 0, 0, 0.5], ["V", "2d", "1/3", "2/3", 0.7437], ["O", "2d", "1/3", "2/3", 0.967], ["O", "6i", 0.1671, 0.8329, 0.662]], "relaxed_in": "r²SCAN+U (U = 2.5 eV on Fe and 1 eV on V)", "starting_structure": "a guess, made by putting other elements into another crystal's structure, and relaxing or resizing it with learned potentials"}, "ground_state": {"method": "r²SCAN+U", "program": "dft", "energy_above_hull_meV_per_atom": 0, "band_gap_eV": 2.37, "magnetic_order": "ferromagnetic", "kind_of_order_is_decided_in_this_method": false}, "notes_on_the_results": {"notes": ["Both edges belong to the minority spin.", "The remaining notes are on the crystal's structure and ground state.", "The magnetic order is undecided, since the lowest states are too close to rank with confidence.", "The gap depends on the order: in r²SCAN+U and on the same k-points, another state, with opposed spins and no net moment, has a gap that is 0.17 eV wider."]}, "run_times": {"this_property": ["HSE06 single point with band energies (14 atoms, 36 k-points, bands at 3 k-points, spin-polarised): 25 s on 16 vCPUs (Intel Xeon)."]}}